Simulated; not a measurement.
{"formula": "YCoRh2Ga4", "space_group": "R-3m", "property": "Bader charges", "method": {"name": "r²SCAN, with Bader's analysis of the density", "program": "our DFT code", "known_error": "In our tests on over 100 crystals, our DFT code's and VASP's mean charges of an element differed by 0.01 e in the median, and by about 0.3 e at most, in perchlorates, where our DFT code's match a calculation with all the electrons."}, "notes": ["Sites are numbered by element in the order of the structure's list, and are given only where an element's atoms differ by 0.05 e or more.", "A Bader charge is not an oxidation state: in a salt it's usually smaller, and in an alloy it also counts how the atoms share the space.", "Our own script averages the atoms' charges, and gives any maximum of the density on a bond between two like atoms of a non-metal or metalloid to those atoms.", "Electrons between the atoms, as in an electride, count as an atom's unless the density has a maximum there.", "The remaining notes are on the crystal's structure and ground state.", "r²SCAN puts the magnetic metals Cr, Fe and Co too low in energy beside many of their compounds, so one that has been made can seem unstable, most of all where that element is among its competing phases.", "A non-collinear magnetic order, of which none was calculated, may be lower.", "r²SCAN can give a metal moments that are too large, or that the real one lacks, and can choose the wrong order."], "structure": {"cell": {"a": 4.149, "c": 25.545}, "sites": [["Y", "3a", 0, 0, 0], ["Co", "3b", 0, 0, 0.5], ["Rh", "6c", 0, 0, 0.2346], ["Ga", "6c", 0, 0, 0.1341], ["Ga", "6c", 0, 0, 0.4024]], "relaxed_in": "r²SCAN", "starting_structure": "a calculated one from the Alexandria database"}, "values": {"mean_charges_e": {"Y": 1.68, "Co": -0.11, "Rh": -1.04, "Ga": 0.13}, "charges_of_unlike_sites_e": {"Ga1": 0.45, "Ga2": -0.2}, "mean_basin_volumes_Å3": {"Y": 16.4, "Co": 11.8, "Rh": 19.7, "Ga": 14.8}}, "ground_state": {"method": "r²SCAN", "program": "our DFT code", "energy_above_hull_meV_per_atom": 83, "magnetic_order": "antiferromagnetic"}, "run_times": {"this_property": ["Our DFT code, r²SCAN single point with Bader charges (16 atoms, 336 k-points, spin-polarised): 66 s on 16 vCPUs (AMD EPYC)."]}}